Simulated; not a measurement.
{"step": "MoO(CH3)Cl3* + H* → MoOCl3* + CH4*", "face": "Mo(110)", "about": "Part of a network of reactions for the thermal atomic layer deposition of Mo on itself. The slab was cut from the crystal at rev-vdW-DF2's lattice (a = 3.149 Å), and is 6.7 Å thick, with its lowest 50% of atoms held. In rev-vdW-DF2's tests of this slab with Cl, CO and an adatom, a finer k-mesh than the energies' moved an energy of adsorption by up to 0.03 eV (1.5%), a wider cell (where the site was the same) by 0.02 eV (0.8%), and more held layers by 0.02 eV (0.9%), where the percentages are of those energies' mean size. ", "method": "Plane-wave PAW DFT in our DFT code. rev-vdW-DF2 made the structures and vibrations, from starts that learned potentials proposed, and r²SCAN+rVV10, optB88-vdW and RPBE are single points on those structures. optB88-vdW is close kin to rev-vdW-DF2, so their agreement shows little, and RPBE has no dispersion, so it binds large fragments too weakly. A star marks what is adsorbed. Each fragment is alone in its cell on a clean face, where a film that grows is crowded and rough. Energies are electronic, with no zero-point energy unless they say so. The slab is Mo64, with its lowest 32 atoms held, in a cell of 1.12 nm² by 25 Å, with a dipole correction. Its k-mesh is 2×2 shifted for structures and 3×3 for energies, which are extrapolated from a Gaussian smearing of 0.2 eV. Each energy had a search for lower electronic states. rev-vdW-DF2's also tested for a magnet, and the other methods have spin only where it found one. Wavenumbers are with the slab held still, so by the reduced mass the stretch of a bond to one of its atoms is too low, by up to about half where that atom is much the lighter. Reactants and products are each at their lowest found, and apart, from runs that aren't among those timed here. For a metal complex that any cycle doses, a whole silane, H2, O2, O3 and N2O, that is only among the forms in which it lands from the gas. Atoms count as bonded within 1.22 times the sum of their covalent radii plus 0.1 Å, and hollows of different stacking aren't told apart.", "search": "The learned potential PET-MAD began 36 scans and 80 guesses with the bonds half made, and refined the lowest. Another learned potential climbed from 32 copies of the lowest tops. DFT tried 1 of the lowest paths, and a lower one may exist. Moves between sites and conformers are taken to be faster than the step. One calculator jumped between all these structures, which is the likely cause of any warning on its trajectory's energy.", "known_errors": ["Against 15 barriers of small molecules on Ru, Rh, Ir and NiAl, derived from measurements (three are those of functionals that match molecular beams, one of them RPBE), the mean absolute error was 0.41 eV (46% of the mean size) in rev-vdW-DF2, 0.50 (55%) in r²SCAN+rVV10, 0.35 (39%) in optB88-vdW and 0.16 (18%) in RPBE. On average rev-vdW-DF2 put the 7 from the gas 0.56 eV (77%) too low, the 5 splittings on the surface 0.29 eV (31%) too low and the 3 recombinations 0.28 eV (22%) too high. In rev-vdW-DF2, 29 differences between them of over 0.2 eV (0.87 on average) were 58% off, and 86% had the right sign. So rev-vdW-DF2 missed our pass mark (0.2 eV and 25%, with differences under 50% off and 85% right in sign). RPBE met it. Trends between faces are barely tested. No measured case had a halogen, a precursor or a large ligand, or was on Mo or a silicide.", "In all 26 whole reactions that were checked against tabulated enthalpies (of metal halides, carbonyls and RuO₄), all four methods put the way from the gaseous precursor to the film too far uphill, by a mean 1.6 to 1.9 eV a molecule (47% to 57% of the mean size). Their spread doesn't show this error, and how it's shared among the steps is unknown.", "A random 162 steps were searched again on PET-MAD alone, about three times as hard and from another seed. In rev-vdW-DF2 its top was over 0.1 eV lower (about 14% of a typical barrier) in 24, and that much higher in 11. Only 10 of the lower ones were converged saddles that lead to the products, and those were at most 0.5 eV lower.", "As a test of the program alone, VASP made r²SCAN+rVV10 single points on the same structures for 1099 steps of smaller fragments without spin. Its barriers differed from our DFT code's by a mean 0.004 eV (0.6% of their mean size), and by at most 0.03."], "outcome": "On the lowest proposed path DFT couldn't converge this step's saddle, so the barrier is only an estimate, which may be too high or too low. The top is no stationary point: DFT relaxed it with its reacting coordinates held where PET-MAD's path was highest, and with springs on any other bond within the adsorbate that was about to part. Its distances from the slab were held too, as a first relaxation slid away from that point or was otherwise unsound. ", "in_rev-vdW-DF2": {"apart": {"H*": "H to 3 Mo", "MoOCl3*": "Mo to 4 Mo; Cl to 3 Mo; Cl to 2 Mo (×2); O to 3 Mo", "CH4*": "no bond to the slab"}, "at_the_top": {"bonds_to_the_slab_Å": {"Mo1–Mo(s)": [2.53, 2.55, 2.55, 2.99], "C2–Mo(s)": [2.4], "Cl6–Mo(s)": [2.52, 2.57, 2.81], "Cl7–Mo(s)": [2.59, 2.7], "Cl8–Mo(s)": [2.6, 2.63], "O9–Mo(s)": [2.08, 2.09, 2.12], "H10–Mo(s)": [1.9, 1.97, 1.99]}, "own_bonds_Å": {"Mo1–C2": 2.59, "Mo1–Cl6": 2.88, "Mo1–Cl7": 2.57, "Mo1–Cl8": 2.71, "Mo1–O9": 2.21}, "bader_charge_e": -2.86, "bader_charges_e": {"Mo1": 0.77, "C2": -0.32, "Cl6": -0.6, "Cl7": -0.58, "Cl8": -0.61, "O9": -1.08}, "work_function_eV": {"clean": 4.84, "with_it": 4.48}, "d_band_centre_of_the_bonded_atoms_when_clean_eV": -0.21, "largest_move_of_a_slab_atom_Å": 0.34, "wavenumbers_cm-1": "73i 62i 71 79 117 125 148 164 177 196 203 217 224 225 296 305 363 391 465 628 650 909 1031 1110 1169 1347 1392 2667 2978 3062"}}, "notes": ["MoO(CH3)Cl3* has no energy, as it relaxed to MoOCl3* + CH3*."], "run_times": ["a search for a fragment's poses with the learned potential PET-MAD (73 atoms): 565 s on 16 vCPUs (Intel Xeon).", "a search for a step's saddles with the learned potential PET-MAD (74 atoms): 1,607 s on 16 vCPUs (Intel Xeon).", "rev-vdW-DF2 search for a saddle and its ends in our DFT code, with the learned potential PET-MAD choosing the steps (74 atoms): 1,403 s on 16 vCPUs (AMD EPYC).", "rev-vdW-DF2 relaxation of a slab in our DFT code (64 atoms): 29 s on 16 vCPUs (AMD EPYC).", "rev-vdW-DF2 single point on a slab in our DFT code, with a search for lower electronic states, 3 runs (64 to 74 atoms): 20 to 281 s each on 16 vCPUs (AMD EPYC).", "r²SCAN+rVV10 single point on a slab in our DFT code, with a search for lower electronic states, 2 runs (64 to 74 atoms): 166 to 204 s each on 16 vCPUs (AMD EPYC).", "optB88-vdW single point on a slab in our DFT code, with a search for lower electronic states, 2 runs (64 to 74 atoms): 41 to 84 s each on 16 vCPUs (AMD EPYC, Intel Xeon).", "RPBE single point on a slab in our DFT code, with a search for lower electronic states, 2 runs (64 to 74 atoms): 45 to 47 s each on 16 vCPUs (AMD EPYC).", "searches for saddles and their ends with a learned potential, and not DFT (74 atoms): 24 s on one shared H100.", "rev-vdW-DF2 relaxation of a held top in our DFT code, with the learned potential PET-MAD choosing the steps (74 atoms): 257 s on 16 vCPUs (Intel Xeon).", "rev-vdW-DF2 force constants of an adsorbate by finite differences in our DFT code, 2 runs (74 atoms): 542 to 699 s each on 16 vCPUs (AMD EPYC, Intel Xeon)."]}